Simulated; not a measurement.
{"formula": "SrTiSiO5", "space_group": "C2/c", "property": "electronic permittivity and Born charges", "method": {"name": "HSE06 perturbation theory, with the ions held, on the structure from r²SCAN", "program": "dft", "known_error": "In our tests of HSE06 on 19 crystals without moments, the electronic permittivity was typically 2% from the measured one, and at worst 35% too low."}, "notes": ["The indices and the reflectance, at normal incidence, hold well below the gap and above the vibrations, and the polarisability is by Clausius and Mossotti's relation. A single permittivity is a mean over directions, and the single index and the reflectance follow from the mean electronic permittivity. The principal indices are listed lowest first, and the birefringence is their spread.", "Tensors have x along a and y in the plane of a and b, and a Born tensor is that of the atom at its site's listed position, with a row for each direction of the field. An element's sites are numbered in the structure's order.", "The structure's stability wasn't tested in HSE06.", "The remaining notes are on the crystal's structure and ground state.", "In a wide-gap oxide of Ti, V, Nb, Ta, Mo or W, the gap in r²SCAN is typically 0 to 15% below the measured edge of absorption, by our tests."], "structure": {"cell": {"a": 6.701, "b": 8.917, "c": 7.115, "beta": 113.64}, "sites": [["Sr", "4e", 0, 0.3314, 0.25], ["Ti", "4a", 0, 0, 0], ["Si", "4e", 0, 0.6858, 0.25], ["O", "4e", 0, 0.0611, 0.25], ["O", "8f", 0.0929, 0.2091, 0.6133], ["O", "8f", 0.1892, 0.4262, 0.9047]], "relaxed_in": "r²SCAN", "starting_structure": "a calculated one from the Alexandria database"}, "values": {"electronic_permittivity": 3.83, "refractive_index": 1.96, "principal_refractive_indices": [1.881, 1.903, 2.08], "birefringence": 0.199, "reflectance_below_the_gap": 0.105, "electronic_polarisability_Å3_per_formula_unit": 11.3, "electronic_permittivity_tensor": [[3.62, 0, -0.24], [0, 3.62, 0], [-0.24, 0, 4.24]], "born_charges_e": [{"site": "Sr", "mean": 2.5, "tensor": [[2.52, 0, 0.11], [0, 2.72, 0], [0.16, 0, 2.26]]}, {"site": "Ti", "mean": 6.11, "tensor": [[5.44, 0.04, -1.41], [0.51, 4.84, 0.12], [-0.95, 1.18, 8.06]]}, {"site": "Si", "mean": 3.66, "tensor": [[3.43, 0, 0.75], [0, 4.06, 0], [-0.17, 0, 3.49]]}, {"site": "O1", "mean": -3.21, "tensor": [[-2.0, 0, 2.08], [0, -1.78, 0], [1.99, 0, -5.85]]}, {"site": "O2", "mean": -2.22, "tensor": [[-1.85, 0.23, 0.14], [0.2, -2.77, -0.73], [0.21, -0.71, -2.04]]}, {"site": "O3", "mean": -2.31, "tensor": [[-2.84, -0.72, -0.91], [-0.74, -2.15, -0.41], [-0.73, -0.44, -1.95]]}]}, "ground_state": {"method": "r²SCAN", "program": "dft", "energy_above_hull_meV_per_atom": 4, "magnetic_order": "none"}, "run_times": {"this_property": ["HSE06 single point (16 atoms, 16 k-points): 11 s on 16 vCPUs (AMD EPYC).", "HSE06 DFPT permittivity and Born charges with their ground state (16 atoms, 16 k-points, further k-points of its own for the field's response): 32 s on 16 vCPUs (AMD EPYC).", "Together these used 11 vCPU-minutes."]}}